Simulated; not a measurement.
{"formula": "Ca3ScIn4", "space_group": "P4/mmm", "property": "Bader charges", "method": {"name": "r²SCAN, with Bader's analysis of the density", "program": "our DFT code", "known_error": "In our tests on over 100 crystals, our DFT code's and VASP's mean charges of an element differed by 0.01 e in the median, and by about 0.3 e at most, in perchlorates, where our DFT code's match a calculation with all the electrons."}, "notes": ["A Bader charge is not an oxidation state: in a salt it's usually smaller, and in an alloy it also counts how the atoms share the space.", "Our own script averages the atoms' charges, and gives any maximum of the density on a bond between two like atoms of a non-metal or metalloid to those atoms.", "Electrons between the atoms, as in an electride, count as an atom's unless the density has a maximum there."], "values": {"mean_charges_e": {"Ca": 1.3, "Sc": 1.36, "In": -1.32}, "mean_basin_volumes_Å3": {"Ca": 15.4, "Sc": 13.9, "In": 38.2}}, "structure": {"cell": {"a": 3.706, "c": 15.516}, "sites": [["Ca", "1a", 0, 0, 0], ["Ca", "2g", 0, 0, 0.2617], ["Sc", "1b", 0, 0, 0.5], ["In", "2h", 0.5, 0.5, 0.1321], ["In", "2h", 0.5, 0.5, 0.3936]], "relaxed_in": "r²SCAN", "starting_structure": "a calculated one from the Alexandria database"}, "ground_state": {"method": "r²SCAN", "program": "our DFT code", "energy_above_hull_meV_per_atom": 20, "magnetic_order": "none"}, "run_times": {"this_property": ["Our DFT code, r²SCAN single point with Bader charges (8 atoms, 392 k-points): 20 s on 4 vCPUs (AMD EPYC)."]}}